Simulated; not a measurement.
{"formula": "BaNiO3", "space_group": "P6_3/mmc", "property": "point defect", "of": {"defect": "interstitial Ba"}, "method": {"name": "r²SCAN supercell at one k-point, searched from several starting structures in PBEsol, corrected for its size, and set against HSE06's band edges", "program": "VASP 6.6.1, with our DFT code for the band edges and the permittivity, and pydefect 0.10.1 for the correction", "known_error": "This sort of defect wasn't checked systematically, but donors' levels deeper than 0.1 eV were 0.4 eV from measured ones on average, and anion vacancies' 0.6 eV; formation energies were 0.5 eV off for Schottky and Frenkel pairs, nearly all in halides, and a like calculation of neutral oxygen vacancies was 0.8 eV off."}, "notes": ["Charges from +2 to 0 were calculated, in a supercell of 60 atoms whose images lie 9.6 Å apart. There, at one mean-value k-point, away from Γ, VASP relaxed four defect structures with PBEsol, and then, with r²SCAN, the best at each charge that the defect held. A relaxation stops, often at its first step in the second functional, once it is predicted to gain under 4 meV more in the first or 8 meV in the second, and that gain is counted. One that runs out of steps may have up to 50 meV left. The size correction (after Kumagai and Oba) uses a static permittivity of 12 to 103 by axis.", "The remaining notes are on the crystal's structure and ground state.", "The gap in r²SCAN is typically 20 to 30% too narrow, by our tests."], "caution": "Some of these results are doubtful; see the notes after them.", "structure": {"cell": {"a": 5.65, "c": 4.779}, "sites": [["Ba", "2c", "1/3", "2/3", 0.25], ["Ni", "2a", 0, 0, 0], ["O", "6h", 0.8533, 0.7066, 0.25]], "relaxed_in": "r²SCAN", "starting_structure": "a measured one from the Crystallography Open Database"}, "values": {"stable_charges": null, "transition_levels": null, "formation_energy_with_fermi_level_at_valence_band_top_eV": null, "formation_energy_with_fermi_level_in_mid_gap_eV": null}, "ground_state": {"method": "r²SCAN", "program": "our DFT code", "energy_above_hull_meV_per_atom": 0, "magnetic_order": "none"}, "notes_on_the_results": {"notes": ["The band edges are HSE06's, by our DFT code, 3.3 eV apart. Aligned by the mean electrostatic potential, HSE06's valence-band top lies 1.19 eV below r²SCAN's, and its conduction-band bottom 0.45 eV above r²SCAN's, whose gap is 1.61 eV with the supercell's settings. Unless it is said below, a deep level stays put while those edges move, so its depth changes by that edge's shift.", "The defect's levels aren't settled, since at a charge of +2 and 0 the whole cell rearranged. Started from the same rearrangement, the perfect supercell gains nothing that matters in PBEsol, so the rearrangement is the defect's own, and reaches too far for this cell.", "These further numbers aren't settled. A state at a charge of +2 isn't counted, since the whole cell rearranged. r²SCAN has only that state, and so no level. The formation energy in mid-gap is then 5.19 eV, under the conditions of growth that favour the defect most.", "Only its likeliest places were calculated, so a lower one may have been missed. The host's Ni may turn high-spin beside a defect, which wasn't sought, so lower states may have been missed."]}, "run_times": {"this_property": ["Our DFT code, r²SCAN single point (10 atoms, 80 k-points): 6 s on 4 vCPUs (AMD EPYC).", "Our DFT code, HSE06 single point with band energies (10 atoms, 80 k-points, bands at 2 k-points): 32 s on 16 vCPUs (AMD EPYC).", "Our DFT code, r²SCAN single point with band energies (10 atoms, 150 k-points, bands at 4 k-points): 6 s on 4 vCPUs (AMD EPYC).", "Our DFT code, r²SCAN DFPT Γ-point phonons, permittivity and Born charges with their ground state (10 atoms, 150 k-points, further k-points of its own for the field's response): 18 s on 16 vCPUs (AMD EPYC).", "Our DFT code, r²SCAN DFPT Γ-point phonons with their ground state (10 atoms, 576 k-points): 37 s on 16 vCPUs (AMD EPYC).", "pydefect, finite-size charge corrections, 3 runs: 3 s each on 4 vCPUs (AMD EPYC), summing to 9 s.", "Its runs, timed or not, include those on the perfect crystal, and any on an element, but not those behind its hull of competing phases."]}}